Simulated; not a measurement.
{"formula": "C12H18Au2CuN6", "space_group": "P2_1", "property": "band gap", "method": {"name": "HSE06, without phonons or spin–orbit coupling, but for the values that name the coupling", "program": "dft", "known_error": "In our tests on 44 magnetic insulators of 3d metals, HSE06 missed the measured gap, mostly an edge of absorption, by 0.7 eV on average, and was usually too wide."}, "notes": ["Excitations within a partly filled d shell can absorb light far below this gap.", "That is with the moments along c, and is only an estimate, since a magnet's band edges may be other states in the two methods.", "Coordinates of k are in the reciprocal axes of the conventional cell.", "The remaining notes are on the crystal's structure and ground state.", "r²SCAN+rVV10 can choose the wrong magnetic order, or give one to a crystal that really has none."], "caution": "The crystal's structure or ground state is in some doubt; see the notes after the results.", "values": {"band_gap_eV": 3.25, "gap_type": "direct", "valence_top_at": "zone-boundary point k = (0, 0, 0.5)", "conduction_bottom_at": "zone-boundary point k = (0, 0, 0.5)", "least_direct_gap_eV": 3.25, "band_gap_with_spin_orbit_eV": 3.2, "sizes_of_the_largest_moments_within_atomic_spheres_μB": {"Cu": 0.7}}, "structure": {"cell": {"a": 8.452, "b": 11.115, "c": 8.81, "beta": 100.93}, "sites": [["Cu", "2a", 0.0736, 0.0068, 0.176], ["Au", "2a", 0.4776, 0.5234, 0.1802], ["Au", "2a", 0.4989, 0.7701, 0.9696], ["C", "2a", 0.0588, 0.7319, 0.7239], ["C", "2a", 0.0489, 0.762, 0.3067], ["C", "2a", 0.1499, 0.4103, 0.641], ["C", "2a", 0.1961, 0.5402, 0.6824], ["C", "2a", 0.2472, 0.5284, 0.0845], ["C", "2a", 0.3009, 0.5909, 0.5746], ["C", "2a", 0.299, 0.017, 0.7011], ["C", "2a", 0.2954, 0.3306, 0.6358], ["C", "2a", 0.3227, 0.8489, 0.0503], ["C", "2a", 0.3229, 0.1905, 0.1055], ["C", "2a", 0.4073, 0.3847, 0.5369], ["C", "2a", 0.4519, 0.5134, 0.5868], ["N", "2a", 0.0422, 0.6039, 0.6827], ["N", "2a", 0.0514, 0.3661, 0.7524], ["N", "2a", 0.1113, 0.5295, 0.0279], ["N", "2a", 0.1745, 1.014, 0.6181], ["N", "2a", 0.222, 0.8978, 0.0988], ["N", "2a", 0.2181, 0.1396, 0.1451], ["H", "2a", 0.0295, 0.0926, 0.4241], ["H", "2a", 0.0224, 0.1924, 0.6502], ["H", "2a", 0.1324, 0.7803, 0.6551], ["H", "2a", 0.0695, 0.4111, 0.5277], ["H", "2a", 0.1017, 0.7234, 0.2146], ["H", "2a", 0.0601, 0.273, 0.2934], ["H", "2a", 0.1137, 0.7401, 0.8456], ["H", "2a", 0.1448, 0.7931, 0.3989], ["H", "2a", 0.1273, 0.3422, 0.8523], ["H", "2a", 0.234, 0.59, 0.4551], ["H", "2a", 0.2655, 0.5444, 0.8008], ["H", "2a", 0.2563, 0.2407, 0.5951], ["H", "2a", 0.3343, 0.684, 0.6056], ["H", "2a", 0.3486, 0.3835, 0.4145], ["H", "2a", 0.3628, 0.3195, 0.7548], ["H", "2a", 0.5329, 0.5523, 0.5172], ["H", "2a", 0.5172, 0.5134, 0.7066], ["H", "2a", 0.4846, 0.8289, 0.4533]], "relaxed_in": "r²SCAN+rVV10", "starting_structure": "a measured one from the Crystallography Open Database"}, "ground_state": {"method": "r²SCAN+rVV10", "program": "dft", "energy_above_hull_meV_per_atom": 219, "band_gap_eV": 1.72, "band_gap_with_spin_orbit_eV": 1.67, "magnetic_order": "antiferromagnetic", "kind_of_order_is_decided_in_this_method": false}, "notes_on_the_results": {"notes": ["The conduction bands are as low at the zone-boundary point k = (0.5, 0, −0.5), to within 0.01 eV.", "The gap with spin–orbit coupling is HSE06's, less the 0.05 eV that the coupling takes from the gap in r²SCAN+rVV10 on this structure.", "The remaining notes are on the crystal's structure and ground state.", "Its volume ends 9% smaller and its cell's c ends 10% shorter than in the measured structure from which it began. The calculation leaves out thermal and zero-point expansion.", "The magnetic order is undecided, since the lowest states are too close to rank with confidence.", "The gap depends on the order: in r²SCAN+rVV10 and on the same k-points, another state, with a net moment of 1.0 μB per formula unit, has a gap that is 0.11 eV narrower."]}, "run_times": {"this_property": ["HSE06 single point with band energies (78 atoms, 8 k-points, bands at 5 k-points, spin-polarised): 2.1 min on 32 vCPUs (Intel Xeon)."]}}